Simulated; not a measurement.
{"formula": "PbGa2S4", "space_group": "Fddd", "property": "relaxed structure and formation energy", "method": {"name": "r²SCAN", "program": "dft", "known_error": "On compounds other than oxides and halides in our tests, it missed measured formation enthalpies by 0.06 eV per atom and volumes by 1.6% on average. Its competing phases and elements may have used any of our builds. Put on one zero, their energies agreed within 0.13 meV per atom in nine of ten, but about one magnetic run in fifty ended in another state."}, "notes": ["A learned potential took the relaxation's first steps, and DFT finished it. No distortion of lower symmetry was looked for, except any that an order of spins or orbitals brings, so the crystal may be unstable against one.", "The values with spin–orbit coupling rest on a further run, with no atom moved. All the others leave it out. In our tests on four compounds of Pb, formation energies lay 0.12 eV per atom below measured enthalpies on average without the coupling, and 0.03 below with it.", "The hull is built from a list of measured and predicted phases of these elements, in the same method. Most of those were relaxed by a learned potential and then loosely by DFT, which in a few left the potential's cell as it was.", "Without spin–orbit coupling, which lowers free atoms of Tl, Pb, Bi and Po, the cohesive energy is too high.", "A label such as Pb1 counts that element's sites, in the structure's order.", "The formation energy is relative to fcc Pb, α-Ga and orthorhombic S₈.", "The gap in r²SCAN is typically 20 to 30% too narrow, by our tests.", "With spin–orbit coupling a gap in r²SCAN is usually too narrow, so it needn't be nearer the real one than the gap without."], "caution": "Some of these results are doubtful; see the notes after them.", "values": {"formation_energy_eV_per_atom": -0.817, "energy_above_hull_meV_per_atom": 0, "cohesive_energy_eV_per_atom": 3.72, "band_gap_eV": 2.77, "gap_is_direct": false, "least_direct_gap_eV": 2.84, "density_g_per_cm3": 4.81, "volume_Å3_per_atom": 23.43, "magnetic_order": "none", "formation_energy_with_spin_orbit_eV_per_atom": -0.776, "band_gap_with_spin_orbit_eV": 2.34, "least_direct_gap_with_spin_orbit_eV": 2.34, "dimensions_of_bonding": 3, "is_polar": false, "nearest_neighbours_Å": {"Ga–S": 2.25, "Pb–S": 3.1}, "neighbours": {"Pb1, Pb2 and Pb3": "8 S at 3.10 to 3.13 Å", "Ga1 and Ga2": "4 S at 2.25 to 2.30 Å [GaS₄, with angles of 96 to 123°]", "S1 and S2": "2 Ga at 2.30 Å (83 to 84° apart) and 2 Pb at 3.10 to 3.13 Å", "S3 and S4": "2 Ga at 2.25 to 2.30 Å (113 to 114° apart) and 2 Pb at 3.10 to 3.12 Å"}, "shortest_distances_of_other_pairs_Å": {"Ga–Ga": 3.05, "Pb–Ga": 3.86}, "lowest_mixture_of_other_formulas": [{"formula": "PbGa4S7", "space_group": "Pc", "share_of_atoms": 0.571, "formation_energy_eV_per_atom": -0.816, "structure_is_by_analogy": true}, {"formula": "Pb2Ga2S5", "space_group": "Pbca", "share_of_atoms": 0.429, "formation_energy_eV_per_atom": -0.783, "structure_is_from": "the Materials Project"}], "energy_above_that_mixture_meV_per_atom": -15}, "measured": ["The measured band gap is 2.85 eV, an indirect gap, at room temperature, by optical absorption, on a single crystal, taken here to be of the form with space group Fddd (Garcia-Sanchez et al., Journal of Materials Chemistry C, 2023).", "The measured bulk modulus is 47.3 GPa, by x-ray diffraction under pressure, on a powder (Garcia-Sanchez et al., Journal of Materials Chemistry C, 2023).", "The measured slope of the bulk modulus with pressure is 4.4, by x-ray diffraction under pressure, on a powder (Garcia-Sanchez et al., Journal of Materials Chemistry C, 2023).", "The measured melting point is 1163 K (quoted by Garcia-Sanchez et al., Journal of Materials Chemistry C, 2023).", "A measured gap includes the effects of vibrations and of spin–orbit coupling, which usually narrow it, and an optical one is lower again by the exciton's binding. Where the gap is indirect, a value that isn't said to be direct or indirect may be the lowest direct gap.", "Measured: band gap 2.38 eV (orthorhombic).", "Measured: band gap 2.85 eV (single crystal, 300 K, optical absorption).", "Measured: density 4.915 g/cm³ (orthorhombic, calculated from X-ray cell).", "Measured: density 4.92 g/cm³ (orthorhombic, X-ray density, X-ray diffraction).", "Measured: smallest direct gap 2.91 eV (300 K, optical absorption)."], "structure": {"origin_choice": 2, "cell": {"a": 12.223, "b": 20.526, "c": 20.923}, "sites": [["Pb", "8a", 0.125, 0.125, 0.125], ["Pb", "8b", 0.125, 0.125, 0.625], ["Pb", "16g", 0.125, 0.125, 0.3728], ["Ga", "32h", 0.0858, 0.3039, 0.2499], ["Ga", "32h", 0.1236, 0.2626, 0.7504], ["S", "32h", 0.0008, -0.0001, 0.9176], ["S", "32h", 0.001, 0.2503, 0.6679], ["S", "32h", 0.005, 0.3449, 0.4992], ["S", "32h", 0.0152, 0.0778, 0.7509]], "relaxed_in": "r²SCAN", "before_relaxation": {"source": "a calculated one from the Materials Project", "space_group": "Fddd", "origin_choice": 2, "cell": {"a": 12.313, "b": 20.696, "c": 21.19}, "sites": [["Pb", "8a", 0.125, 0.125, 0.125], ["Pb", "8b", 0.125, 0.125, 0.625], ["Pb", "16g", 0.125, 0.125, 0.3714], ["Ga", "32h", 0.0852, 0.3048, 0.2499], ["Ga", "32h", 0.1234, 0.2617, 0.7503], ["S", "32h", 0.0009, 0, 0.9181], ["S", "32h", 0.0008, 0.2501, 0.6678], ["S", "32h", 0.0038, 0.344, 0.499], ["S", "32h", 0.0154, 0.0789, 0.7511]]}}, "notes_on_the_results": {"notes": ["Through its 8 S, each Pb shares edges with 2 Pb and 4 Ga, and corners with 4 Pb and 8 Ga. Through its 4 S, each Ga shares edges with 2 Pb and 1 Ga, and corners with 4 Pb and 2 Ga (Ga–S–Ga 113 to 114°).", "Learned potentials relaxed some other structures of this formula and put them higher, and DFT didn't calculate them, so one may still be lower. The nearest is in space group Cccm, and is estimated to lie about 20 meV per atom higher.", "The relaxed crystal is itself among the listed phases, one from the Materials Project, and the Materials Project or the COD lists a sample in its space group.", "No moments survive from a start with parallel spins.", "The band gap is indirect, from a point near k = (0.38, 0, 0) to a point near k = (0.53, 0.67, 0). At their nearest, the two edges' k-points lie 0.22 Å⁻¹ apart. The least direct gap lies at a point near k = (0.54, 0.61, 0). Here k is in the reciprocal axes of the conventional cell.", "Its band edges weren't searched for again with spin–orbit coupling, so its gap with that may be too wide."]}, "run_times": {"relaxation_and_ground_state": ["The learned potential PET-MAD, first guess at the structure, which DFT may not use (56 atoms): 12 s on 4 vCPUs (AMD EPYC).", "r²SCAN single point (56 atoms, 2×2×2 k-mesh, spin-polarised): 13 s on 16 vCPUs (AMD EPYC).", "r²SCAN single point (56 atoms, 4 k-points): 23 s on 4 vCPUs (Intel Xeon).", "r²SCAN relaxation, 2 runs (56 atoms): 17 s (2×2×2 k-mesh, 6 steps) and 18 s (32 k-points, 2 steps) on 16 vCPUs (AMD EPYC).", "r²SCAN single point with band energies, 3 runs (56 atoms, 2×2×2 k-mesh): from 30 s (bands at 30 k-points) to 53 s (bands at 42 k-points) on 16 vCPUs, summing to 1.9 min.", "r²SCAN+SOC single point with band energies (56 atoms, 4 k-points, bands at 12 k-points): 57 s on 16 vCPUs (AMD EPYC).", "Together these used 61 vCPU-minutes."]}}